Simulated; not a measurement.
{"formula": "C15H17N3O", "space_group": "P-1", "property": "orbital make-up of the electronic states", "method": {"name": "r²SCAN+rVV10, with Löwdin's projections of the states", "program": "our DFT code", "known_error": "In our tests on 61 crystals, our DFT code and VASP agreed within 0.05 eV on a centre and 1 point on a share nine times in ten, but another choice of orbitals often changes a share by 10 to 60% of itself, and typically moves a centre by 0.1 eV, or by 0.3 for an early metal's d and 0.7 for a metal's p."}, "notes": ["Our DFT code projects the states on free atoms' orbitals, made orthogonal by Löwdin's method, and our own script averages over energy, so counts and shares are approximate.", "A shell's centre is the mean energy of the middle 80% of its filled states, over all its element's atoms, and its marks are the means around their 10% and 90% points. Its count includes its share of the bonds, so a formally empty shell has one too.", "Energies are from the valence-band top, and states are counted down to −12 eV. A shell may have gaps between its marks, so its centre is a mean and needn't be a level. Weight in a distant band can pull a mark far out, and the centre too.", "The shares of the highest filled and the lowest empty state are means over any states that are degenerate with them. Those within 0.3 eV can differ, since a flatter band nearby can outweigh that state.", "The rest of the states lies in shells that aren't named, such as most elements' outer s, or in no orbital, as between the atoms.", "The remaining notes are on the crystal's structure and ground state.", "In a crystal of molecules, the gap in r²SCAN+rVV10 was typically 35 to 45% narrower than by G₀W₀ in our tests."], "caution": "Some of these results are doubtful; see the notes after them.", "values": {"filled_shells": {"C 2p": {"electrons_per_atom": 2.8, "centre_eV": -4.99, "lower_mark_eV": -9.1, "upper_mark_eV": -1.4}, "H 1s": {"electrons_per_atom": 0.7, "centre_eV": -5.48, "lower_mark_eV": -9.8, "upper_mark_eV": -2.9}, "O 2p": {"electrons_per_atom": 4.6, "centre_eV": -3.74, "lower_mark_eV": -7.3, "upper_mark_eV": -0.7}, "N 2p": {"electrons_per_atom": 3.7, "centre_eV": -4.34, "lower_mark_eV": -10.2, "upper_mark_eV": -0.4}}, "shares_within_0.3_eV_of_the_valence_band_top_percent": {"N 2p": 48, "C 2p": 47, "H 1s": 2, "O 2p": 1, "the rest": 2}, "shares_within_0.3_eV_of_the_conduction_band_bottom_percent": {"C 2p": 59, "N 2p": 32, "H 1s": 2, "O 2p": 1, "the rest": 5}, "shares_of_the_highest_filled_state_percent": {"N 2p": 49, "C 2p": 46, "O 2p": 2, "H 1s": 2, "the rest": 2}, "shares_of_the_lowest_empty_state_percent": {"C 2p": 56, "N 2p": 36, "H 1s": 2, "O 2p": 1, "the rest": 5}}, "structure": {"cell": {"a": 7.51, "b": 8.962, "c": 10.571, "alpha": 94.81, "beta": 111.06, "gamma": 109.74}, "sites": [["C", "2i", 0.0491, 0.2938, 0.1057], ["C", "2i", 0.0715, 0.8404, 0.7351], ["C", "2i", 0.064, 0.2969, 0.3755], ["C", "2i", 0.0766, 0.8448, 0.8693], ["C", "2i", 0.0791, 0.2902, 0.5206], ["C", "2i", 0.177, 0.4331, 0.212], ["C", "2i", 0.185, 0.4339, 0.3457], ["C", "2i", 0.2164, 0.9955, 0.9834], ["C", "2i", 0.2435, 0.4394, 0.6339], ["C", "2i", 0.2548, 0.4284, 0.7778], ["C", "2i", 0.2854, 0.9875, 0.3486], ["C", "2i", 0.3233, 0.851, 0.3165], ["C", "2i", 0.3666, 0.5861, 0.8853], ["C", "2i", 0.3773, 0.9909, 0.694], ["C", "2i", 0.4305, 0.1354, 0.354], ["H", "2i", 0.0727, 0.7298, 0.4789], ["H", "2i", 0.0445, 0.2923, 0.0016], ["H", "2i", 0.107, 0.1815, 0.5447], ["H", "2i", 0.1495, 0.9774, 0.3665], ["H", "2i", 0.1777, 0.0996, 0.9583], ["H", "2i", 0.2083, 0.0917, 0.7518], ["H", "2i", 0.204, 0.9774, 0.0808], ["H", "2i", 0.2231, 0.5521, 0.6148], ["H", "2i", 0.213, 0.7303, 0.3059], ["H", "2i", 0.2731, 0.5414, 0.1919], ["H", "2i", 0.29, 0.5422, 0.4287], ["H", "2i", 0.3006, 0.6735, 0.8472], ["H", "2i", 0.3602, 0.5693, 0.9845], ["H", "2i", 0.3788, 0.0308, 0.9999], ["H", "2i", 0.3994, 0.4593, 0.6402], ["H", "2i", 0.4102, 0.2483, 0.3745], ["H", "2i", 0.471, 0.3609, 0.1005], ["O", "2i", 0.1787, 0.2984, 0.8055], ["N", "2i", 0.2034, 0.9819, 0.7125], ["N", "2i", 0.4012, 0.8514, 0.6674], ["N", "2i", 0.4897, 0.8582, 0.2951]], "relaxed_in": "r²SCAN+rVV10", "starting_structure": "a measured one from the Crystallography Open Database"}, "ground_state": {"method": "r²SCAN+rVV10", "program": "our DFT code", "energy_above_hull_meV_per_atom": 157, "magnetic_order": "none"}, "notes_on_the_results": {"notes": ["What a shell has below the lowest energy that is counted, as in the 2s bands of N, O and F, is left out, so its count can be short. That limit may run through a band here, so the marks and centres of N 2p may depend on it.", "The remaining notes are on the crystal's structure and ground state.", "Its volume ends 5% smaller than in the measured structure from which it began. The calculation leaves out thermal and zero-point expansion."]}, "run_times": {"this_property": ["Our DFT code, r²SCAN+rVV10 single point with density of states (72 atoms, 36 k-points, 336-point k-mesh for the density of states): 5.5 min on 16 vCPUs (Intel Xeon)."]}}